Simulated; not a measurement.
{"formula": "BH3Se", "space_group": "Pmc2_1", "property": "orbital make-up of the electronic states", "method": {"name": "r²SCAN+rVV10, with Löwdin's projections of the states", "program": "our DFT code", "known_error": "In our tests on 61 crystals, our DFT code and VASP agreed within 0.05 eV on a centre and 1 point on a share nine times in ten, but another choice of orbitals often changes a share by 10 to 60% of itself, and typically moves a centre by 0.1 eV, or by 0.3 for an early metal's d and 0.7 for a metal's p."}, "notes": ["Our DFT code projects the states on free atoms' orbitals, made orthogonal by Löwdin's method, and our own script averages over energy, so counts and shares are approximate.", "A shell's centre is the mean energy of the middle 80% of its filled states, over all its element's atoms, and its marks are the means around their 10% and 90% points. Its count includes its share of the bonds, so a formally empty shell has one too.", "Energies are from the valence-band top, and states are counted down to −12 eV, or −17 for B 2p and Se 4p. A shell may have gaps between its marks, so its centre is a mean and needn't be a level. Weight in a distant band can pull a mark far out, and the centre too.", "The shares of the highest filled and the lowest empty state are means over any states that are degenerate with them. Those within 0.3 eV can differ, since a flatter band nearby can outweigh that state.", "The rest of the states lies in shells that aren't named, such as most elements' outer s, or in no orbital, as between the atoms.", "These states are calculated without spin–orbit coupling, which would split Se 4p.", "The remaining notes are on the crystal's structure and ground state.", "The gap in r²SCAN+rVV10 is typically 20 to 30% too narrow, by our tests."], "structure": {"cell": {"a": 3.266, "b": 4.241, "c": 8.633}, "sites": [["B", "2a", 0, 0.1284, 0], ["H", "2a", 0, 0.1525, 0.4879], ["H", "2a", 0, 0.2808, 0.8829], ["H", "2b", 0.5, 0.0313, 0.244], ["Se", "2b", 0.5, 0.2851, 0.1279]], "relaxed_in": "r²SCAN+rVV10", "starting_structure": "a calculated one from the Alexandria database"}, "values": {"filled_shells": {"B 2p": {"electrons_per_atom": 2.5, "centre_eV": -2.48, "lower_mark_eV": null, "upper_mark_eV": -0.7}, "H 1s": {"electrons_per_atom": 0.9, "centre_eV": -3.46, "lower_mark_eV": -6.8, "upper_mark_eV": -1.0}, "Se 4p": {"electrons_per_atom": 4.0, "centre_eV": -2.53, "lower_mark_eV": -6.2, "upper_mark_eV": -0.4}}, "shares_within_0.3_eV_of_the_valence_band_top_percent": {"Se 4p": 59, "B 2p": 19, "H 1s": 17, "the rest": 4}, "shares_within_0.3_eV_of_the_conduction_band_bottom_percent": {"H 1s": 29, "Se 4p": 27, "B 2p": 17, "the rest": 27}, "shares_of_the_highest_filled_state_percent": {"Se 4p": 62, "H 1s": 19, "B 2p": 18, "the rest": 2}, "shares_of_the_lowest_empty_state_percent": {"B 2p": 29, "Se 4p": 22, "H 1s": 21, "the rest": 28}}, "ground_state": {"method": "r²SCAN+rVV10", "program": "our DFT code", "energy_above_hull_meV_per_atom": 0, "magnetic_order": "none"}, "notes_on_the_results": {"notes": ["Part of B 2p lies far down, among the s bands, which pull its lower mark down to −8.1 eV, so that isn't given as a value."]}, "run_times": {"this_property": ["Our DFT code, r²SCAN+rVV10 single point with density of states (10 atoms, 144 k-points, 1,547-point k-mesh for the density of states): 16 s on 16 vCPUs (Intel Xeon)."]}}